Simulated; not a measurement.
{"formula": "Cs2SiSe4", "space_group": "C2/m", "property": "lattice thermal conductivity", "of": {"temperature_K": 300}, "method": {"name": "the phonons' Boltzmann equation with three-phonon, four-phonon and isotope scattering, and wave-like tunnelling between branches, on forces from r²SCAN+rVV10", "program": "The DFT code, phono3py 4.13 and FourPhonon 1.3, with our own scripts for the force constants", "known_error": "In our test of r²SCAN near 300 K on 44 crystals that are bonded in three dimensions, it lay typically 13% above single crystals' measured values and 50% above polycrystals', and one in ten was off by a factor of 2."}, "notes": ["The conductivity is a mean over directions, for the perfect lattice as it is at 0 K, whether or not that survives to this temperature.", "The force constants were fitted to the forces in 100 randomly displaced supercells, with Born charges found by perturbation theory with r²SCAN.", "The strongest bonds set the cubic forces' share, which says little of a loosely held atom.", "The carriers' medians are weighted by the heat that each mode carries, and that of the free path needn't be the product of the other two. These medians follow whichever modes still carry the heat, so more scattering can raise them.", "Branches are counted from the lowest at each wavevector.", "The phonons' mesh has 630 wavevectors, and a listed mode's share of the heat is that of all its equivalent wavevectors together. The modes nearest Γ also stand for the longer waves that the mesh misses, so their shares, and those of the lowest frequencies, depend on the mesh.", "Tunnelling between branches is in the conductivity, and is left out of the shares of the heat and of the medians.", "An element's sites are numbered in the order in which the structure lists them.", "Wavevectors q are in the reciprocal axes of the conventional cell.", "The remaining notes are on the crystal's structure and ground state.", "The gap in r²SCAN+rVV10 is typically 20 to 30% too narrow, by our tests."], "structure": {"cell": {"a": 15.162, "b": 7.577, "c": 10.027, "beta": 121.97}, "sites": [["Cs", "4i", 0.0878, 0, 0.3522], ["Cs", "4i", 0.3407, 0, 0.2186], ["Si", "4i", 0.3435, 0, 0.7997], ["Se", "4i", 0.1869, 0, 0.7687], ["Se", "4i", 0.3731, 0, 0.6072], ["Se", "8j", 0.0887, 0.2554, 0.0361]], "relaxed_in": "r²SCAN+rVV10", "starting_structure": "a measured one from the Crystallography Open Database"}, "values": {"conductivity_W_per_m_K": 0.54, "conductivity_by_axis_W_per_m_K": {"a": 0.52, "b": 0.61, "c": 0.47}, "principal_conductivities_W_per_m_K": [0.47, 0.54, 0.61], "isotopically_pure_conductivity_W_per_m_K": 0.54, "conductivity_in_100_nm_grains_W_per_m_K": 0.46, "conductivity_by_axis_within_one_100_nm_grain_W_per_m_K": {"a": 0.44, "b": 0.52, "c": 0.39}, "frequency_below_which_heat_is_carried_in_100_nm_grains_cm-1": {"50%": 26, "90%": 53}, "percent_of_heat_by_the_lowest_three_branches_in_100_nm_grains": 73, "lattice_thermal_diffusivity_mm2_per_s": 0.49, "isochoric_heat_capacity_MJ_per_m3_K": 1.11, "heat_carriers": {"median_free_path_nm": 13, "median_speed_km_per_s": 1.3, "median_lifetime_ps": 7.4, "percent_of_heat_capacity_that_carries_half_the_heat": 1.1}, "frequency_below_which_heat_is_carried_cm-1": {"50%": 22, "90%": 49}, "percent_of_heat_by_frequency_cm-1": {"0 to 10": 13, "10 to 20": 32, "20 to 30": 24, "30 to 40": 14, "40 to 50": 7, "50 to 60": 3, "60 to 70": 2, "over 70": 4}, "percent_of_heat_by_branch": {"1": 31, "2": 25, "3": 22, "4": 5, "5": 3, "6": 2, "7 to 42": 12}, "modes_that_carry_the_most_heat": [{"branch": 3, "at": "q = (1/5, 1/9, −1/7)", "equivalent_wavevectors": 4, "frequency_cm-1": 17, "speed_km_per_s": 2.3, "lifetime_ps": 22, "percent_of_heat": 2.2}, {"branch": 3, "at": "q = (1/5, 0, −1/7)", "equivalent_wavevectors": 2, "frequency_cm-1": 14, "speed_km_per_s": 2.6, "lifetime_ps": 26, "percent_of_heat": 1.9}, {"branch": 2, "at": "q = (0, 1/9, 0)", "equivalent_wavevectors": 2, "frequency_cm-1": 6, "speed_km_per_s": 1.2, "lifetime_ps": 110, "percent_of_heat": 1.9}, {"branch": 3, "at": "q = (0, 1/9, 1/7)", "equivalent_wavevectors": 4, "frequency_cm-1": 18, "speed_km_per_s": 2.3, "lifetime_ps": 18, "percent_of_heat": 1.8}, {"branch": 1, "at": "q = (1/5, 0, −1/7)", "equivalent_wavevectors": 2, "frequency_cm-1": 6, "speed_km_per_s": 1.2, "lifetime_ps": 110, "percent_of_heat": 1.7}, {"branch": 1, "at": "q = (0, 0, 1/7)", "equivalent_wavevectors": 2, "frequency_cm-1": 6, "speed_km_per_s": 1.1, "lifetime_ps": 130, "percent_of_heat": 1.6}, {"branch": 2, "at": "q = (1/5, 0, 0)", "equivalent_wavevectors": 2, "frequency_cm-1": 7, "speed_km_per_s": 1.4, "lifetime_ps": 70, "percent_of_heat": 1.6}, {"branch": 3, "at": "q = (0, 1/9, 0)", "equivalent_wavevectors": 2, "frequency_cm-1": 14, "speed_km_per_s": 2.7, "lifetime_ps": 19, "percent_of_heat": 1.5}], "heat_capacity_weighted_anharmonic_linewidth_percent_of_frequency": 3.7, "that_linewidth_without_four_phonon_scattering_percent": 2.4, "cubic_forces_at_classical_thermal_displacements_percent_of_harmonic": 22, "four_phonon_percent_of_heat_carrying_phonons_scattering": 10, "tunnelling_percent_of_conductivity": 17}, "ground_state": {"method": "r²SCAN+rVV10", "program": "dft", "energy_above_hull_meV_per_atom": 0, "magnetic_order": "none"}, "notes_on_the_results": {"notes": ["The direction of the lowest principal value lies along c.", "The conductivity would be 11% higher without four-phonon scattering, and unchanged in the relaxation-time approximation.", "Our own correction for the longest sound waves, which phono3py's mesh samples poorly, gives 10% of the conductivity.", "The grains' walls are taken to scatter every phonon. The conductivity in grains includes 0.09 W/(m K) of tunnelling, which was calculated again with the walls' scattering added to the modes' widths. The values by axis within one grain include tunnelling.", "Tunnelling isn't calculated again for the mean values without four-phonon scattering and with one isotope of each element, but is held at 0.09 W/(m K).", "By the fitted force constants, the lowest optical mode at Γ is 31 cm⁻¹, moving the atoms mostly along b, with 64% of its kinetic energy on Se (27% on Se3 and 21% on Se2) and 31% on Cs (26% on Cs1); and the lowest mode of the waves that double the cell, at q = (0, 0, 1/2), is 17 cm⁻¹, moving the atoms mostly along b, with 53% of its kinetic energy on Se (28% on Se3 and 15% on Se1) and 42% on Cs (26% on Cs2 and 17% on Cs1). Under 40 cm⁻¹ the fit can be off by tens of cm⁻¹, and can hide a weak instability. A mode can be low because its atoms are heavy, so these shares needn't show which atom is held most loosely.", "A separate calculation of its harmonic spectrum, by frozen waves, found no imaginary mode at its own wavevectors."]}, "run_times": {"this_property": ["Drawing of randomly displaced supercells: 1 s on 4 vCPUs (Intel Xeon).", "r²SCAN+rVV10 single point, 104 runs: from 10 s (42 atoms, 4 k-points) to 44 s (70 atoms, 9 k-points) on 16 vCPUs, summing to 37 min.", "r²SCAN DFPT permittivity and Born charges with their ground state (14 atoms, 36 k-points, further k-points of its own for the field's response): 46 s on 16 vCPUs (AMD EPYC).", "phono3py and FourPhonon, phonon Boltzmann transport with three-phonon scattering and randomly sampled four-phonon processes, after a fit of force constants to given forces (14 atoms, 630 three-phonon q-points): 4.2 min on 16 vCPUs (AMD EPYC).", "Together these used 11 vCPU-hours."]}}